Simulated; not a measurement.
{"formula": "Bi3NF6", "space_group": "Pbcm", "property": "effective masses", "method": {"name": "r²SCAN without spin–orbit coupling or phonons, as the bare bands' conductivity masses, averaged over each edge's carriers at 300 K", "program": "The DFT code and BoltzTraP2 26.3.1", "known_error": "Without spin–orbit coupling, masses in compounds of Tl, Pb, Bi, Po or At can be far off, and in our tests on two lead chalcogenides were about four times the measured ones or more."}, "notes": ["A carrier's mass is the harmonic mean over directions.", "The distance to the next band is the least at one k-point, among the states within 0.1 eV of the edge.", "Spin–orbit coupling on its heavy atoms can change the masses markedly.", "Values are capped at 50 mₑ. A heavier mass is only rough, and the interpolation's noise can make it far too light.", "Coordinates of k are in the reciprocal axes of the conventional cell.", "The remaining notes are on the crystal's structure and ground state.", "Without spin–orbit coupling, the gap in r²SCAN of a compound of Pb, Bi or Po can be far wider than the real one, as it is in PbTe and Bi₂Te₃.", "With spin–orbit coupling a gap in r²SCAN is usually too narrow, so it needn't be nearer the real one than the gap without."], "caution": "The crystal's structure or ground state is in some doubt; see the notes after the results.", "structure": {"cell": {"a": 5.791, "b": 5.712, "c": 18.61}, "sites": [["Bi", "4d", 0.2187, 0.0293, 0.25], ["Bi", "8e", 0.2968, 0.0098, 0.5685], ["N", "4c", 0.5133, 0.25, 0], ["F", "4c", 0.0087, 0.25, 0], ["F", "4d", 0.3908, 0.3795, 0.25], ["F", "8e", 0.028, 0.736, 0.1784], ["F", "8e", 0.3742, 0.047, 0.1281]], "relaxed_in": "r²SCAN", "starting_structure": "a calculated one from the Materials Project"}, "values": {"electron_mass_mₑ": 0.79, "electron_masses_by_direction_mₑ": {"along a": 0.54, "along b": 0.59, "along c": 3.8}, "electron_density_of_states_mass_mₑ": 1.0, "effective_density_of_conduction_states_at_300_K_per_cm3": 2.6e+19, "conduction_bottom_at": "Γ", "distance_to_the_next_conduction_band_eV": 0.0, "hole_mass_mₑ": 1.1, "hole_masses_by_direction_mₑ": {"along b": 0.36, "along a": "over 50", "along c": "over 50"}, "hole_density_of_states_mass_mₑ": 5.5, "effective_density_of_valence_states_at_300_K_per_cm3": 3.2e+20, "valence_top_at": "zone-boundary point k = (0.5, 0, 0)", "distance_to_the_next_valence_band_eV": 0.0}, "ground_state": {"method": "r²SCAN", "program": "dft", "energy_above_hull_meV_per_atom": 66, "magnetic_order": "none"}, "notes_on_the_results": {"notes": ["Holes, whose edge lies at the zone-boundary point k = (0.5, 0, 0): 0.36 mₑ along b, 120 along a and 260 along c, with a harmonic mean of 1.08. Their density-of-states mass, with all bands and valleys, is 5.46 mₑ. At the edge's own wavevector, the next band lies 0.01 eV lower. Among the states within 0.1 eV of the edge, that vertical distance falls to zero.", "The remaining notes are on the crystal's structure and ground state.", "The ground state's band edges weren't searched for again with spin–orbit coupling, so its gap with that may be too wide."]}, "run_times": {"this_property": ["r²SCAN single point with band energies, 6 runs (40 atoms, 18 k-points): from 29 s (bands at 27 k-points) to 1.7 min (bands at 320 k-points) on 16 vCPUs (AMD EPYC), summing to 7.0 min.", "r²SCAN single point with band energies (40 atoms, 18 k-points, bands at 1 k-point): 29 s on 4 vCPUs (AMD EPYC).", "BoltzTraP2, band interpolation and Boltzmann transport (40 atoms, 10 bands, 626 irreducible k-points): 16 s on 4 vCPUs (Intel Xeon).", "Together these used 1.9 vCPU-hours."]}}